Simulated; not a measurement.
{"formula": "CaZrAs2", "space_group": "R3m", "property": "band gap", "method": {"name": "HSE06, without phonons or spin–orbit coupling", "program": "dft", "known_error": "In our tests HSE06 closed several narrow gaps, of up to 0.3 eV, and an optical one of 0.75 eV. A zero can also be false where the real crystal has a lower symmetry."}, "values": {"band_gap_eV": 0.0}, "structure": {"cell": {"a": 3.943, "c": 20.961}, "sites": [["Ca", "3a", 0, 0, 0], ["Zr", "3a", 0, 0, 0.1711], ["As", "3a", 0, 0, 0.5771], ["As", "3a", 0, 0, 0.7621]], "relaxed_in": "r²SCAN", "starting_structure": "a calculated one from the Alexandria database"}, "ground_state": {"method": "r²SCAN", "program": "dft", "energy_above_hull_meV_per_atom": 87, "band_gap_eV": 0.0, "magnetic_order": "none"}, "notes_on_the_results": {"notes": ["The valence and conduction bands overlap, by at least 0.46 eV.", "The remaining notes are on the crystal's structure and ground state.", "The crystal lies 87 meV per atom above another structure of this formula, one from Alexandria in space group R-3m."]}, "run_times": {"this_property": ["HSE06 single point with band energies (4 atoms, 196 k-points, bands at 5 k-points): 32 s on 16 vCPUs (Intel Xeon)."]}}